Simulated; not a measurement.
{"series": "The residual resistivity of VSi2 (C40) with vacancies on sites of V", "what_changes": "their number", "about": "These values are gathered from the members' own records, and the series may have further members that aren't given here. A pair of members is compared in the methods that have both. The methods disagree on it if two put it in opposite orders, each by more than any stated margin, and it's otherwise too close to tell if one is within that margin. Signs are counted likewise. A percentage is null where the mean size is within the margin. Agreement between methods doesn't show that they're right.", "quantities": [{"quantity": "the residual resistivity, in µΩ·cm", "methods_and_checks": ["The Kubo–Greenwood formula on plane-wave DFT in VASP, with our own extrapolation from an added scattering rate η to none, in three random supercells of about 200 sites, with their atoms at rest after relaxations by a learned potential and then PBEsol. The cells' scatter leaves a value unsure by several per cent or more, in all the methods alike, so close members' order is unsure. We didn't calculate whether a crystal would hold so much disorder. We compared about 680 of our results with about 3 defects for each 100 sites, in PBEsol, with the dilute limit by another method and program, which they needn't match exactly. In hosts with ample carriers, about 530 defects with no spin gave a median of 0.99 times that limit, with four fifths between 0.78 and 1.22 times, and all between 0.3 and 2.5. Another 70 weak scatterers, whose limit is under 5 µΩ·cm, gave 0.8 to 2.3 times, and 34 that were run with spin 0.2 to 1.9. In semimetals and other hosts with few carriers, 46 gave 0.1 to 3.3 times. That leaves out the cases that we call unresolved and ten whose guests lay in another place, and no larger amount was compared. The functionals share these errors, so their spread is no bound on them. This method narrowly passed its lab check on crystals. r²SCAN (or PBEsol, for three with moments) was off by a factor of 1.32 on average, where our limit for passing is 1.35, against the measured residual resistivities of 21 crystals with 2 to 26% of vacancies or solutes. It gave 0.6 to 1.3 times the measured value, but 3.5 times for one nitride whose perfect crystal is unstable. It put in the right order all ten pairs that differ only in amount, and whose measured values differ by over 20%. None had interstitials or exchanged atoms, and none was of NiAl, TiN, Ru, Mo, Rh or Ir."], "members": [{"member": "3.2 for each 100 of all its sites, which is 10% of its V sites", "note": "The perfect crystal should give zero, but gives 19 µΩ·cm in PBEsol and 19 µΩ·cm in LDA, as the fit can take low transitions between a crystal's own bands for scattering. This value may be too high by about as much. The perfect crystal has few or slow carriers, which so few k-points sample poorly, so with few or weak defects the value may be off severalfold.", "r²SCAN": 198.0, "PBEsol": 195.0, "LDA": 196.0}, {"member": "5.8 for each 100 of all its sites, which is 17% of its V sites", "note": "The perfect crystal has few or slow carriers, which so few k-points sample poorly, so with few or weak defects the value may be off severalfold.", "r²SCAN": 224.0, "PBEsol": 220.0, "LDA": 220.0}, {"member": "12.2 for each 100 of all its sites, which is 37% of its V sites", "note": "The perfect crystal should give zero, but gives 19 µΩ·cm in PBEsol and 19 µΩ·cm in LDA, as the fit can take low transitions between a crystal's own bands for scattering. But these cells' spectrum in PBEsol is flat on average up to 0.3 eV, and each method's value is within 10% of what its lowest 0.05 eV gives with no fit, so the fit probably doesn't err so here. The perfect crystal has few or slow carriers, which so few k-points sample poorly, so with few or weak defects the value may be off severalfold.", "r²SCAN": 208.0, "PBEsol": 202.0, "LDA": 203.0}], "agreement": {"margin": 2.0, "all methods": {"on_each_member's_sign": {"agree": 3, "disagree": 0}, "on_each_pair's_order": {"agree": 3, "disagree": 0}}, "PBEsol against r²SCAN": {"on_each_member's_sign": {"agree": 3, "disagree": 0}, "on_each_pair's_order": {"agree": 3, "disagree": 0}, "mean_difference": -4.33, "mean_absolute_difference_as_percent_of_the_mean_size": 2.1, "mean_absolute_difference_in_changes_between_members_as_percent_of_their_mean_size": 11.5}, "LDA against r²SCAN": {"on_each_member's_sign": {"agree": 3, "disagree": 0}, "on_each_pair's_order": {"agree": 3, "disagree": 0}, "mean_difference": -3.67, "mean_absolute_difference_as_percent_of_the_mean_size": 1.7, "mean_absolute_difference_in_changes_between_members_as_percent_of_their_mean_size": 11.5}}}]}